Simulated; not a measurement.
{"material": "amorphous SiO₂/largely crystalline HfO₂ with an oxide layer of 75% Te and 25% La", "family": "dipole layers between amorphous silica and largely crystalline hafnia", "design": {"dopant": "Te", "codopant": "La", "share": 25}, "added_cations_1e14_per_cm2": {"La": 1.81, "Te": 5.44}, "method": "Learned potentials made this structure. NEP89 quenched the two films, and PET-MAD relaxed them, and then, with every mass set to 25 u, melted the middle of the stack at 5000 K, held it at 3200 K for 4.5 ps, cooled it to 1400 K in 9 ps and then to 100 K, and relaxed it. r²SCAN at 500 eV (PAW, Γ point, dipole correction) then relaxed it for up to 12 steps, towards 0.12 eV/Å. Atoms tagged 0 stayed where the potentials put them, and those tagged 2 moved as one body. The undoped stacks' and crystalline oxides' values were calculated beforehand in the DFT code, with the same PAW files. A threshold shift is the vacuum step of a blank, which is the same stack with a layer of HfO₂, less this stack's.", "check_against_measurements": "This method missed its check: for six elements, differences between mean shifts were 0.32 V off, where 0.25 was allowed and predicting no change gives 0.44. That supports a large change's direction, and not its size. The other quantities are unchecked. No measured shift was compared for Te.", "limits": "There is no silicon channel, gate metal or fixed charge, and the layer was put at the interface by hand. The potentials have no explicit long-range electrostatics. PET-MAD's energies favour large dipoles more than r²SCAN's do, so it probably exaggerates differences between layers. The slab's free faces can set its gap. The melt's height is fixed by an assumed volume for each oxide, which the added thickness mostly repeats.", "note": "This is one small glass. Its step scatters from glass to glass by 0.6 to 1.2 V, depending on the layer, so only the mean of many is a prediction. A state's shares are as the DFT code divides it among the atoms, and another division would give other shares.", "zero_of_the_shifts": "The blank only adds HfO₂ to HfO₂, which should shift nothing, yet its vacuum step lies 0.26 ± 0.05 V from that of the stack with no layer, for an unknown cause. So the zero of these shifts is unsure by about that much, and those from the blank were mostly more negative than the measured ones.", "threshold_shift_of_all_cells_V": {"mean": -0.716, "standard_error": 0.081, "cells": 128, "mean_from_the_stack_with_no_layer": -0.451}, "r2SCAN": {"vacuum_step_hafnia_less_silica_eV": -2.143, "slab_gap_eV": 3.376, "highest_filled_state_shares": {"O": 0.84, "Si": 0.03, "Hf": 0.01, "La": 0.02, "Te": 0.11}, "lowest_empty_state_shares": {"O": 0.46, "Si": 0.0, "Hf": 0.11, "La": 0.02, "Te": 0.41}, "threshold_shift_V": 0.853, "largest_force_left_eV_per_angstrom": 0.338, "dopants": {"La": {"effective_coordination_number": 5.44, "oxygen_bond_angstrom": 2.405, "share_of_its_oxygens_on_Si": 0.31, "share_of_its_oxygens_on_Hf": 0.62}, "Te": {"effective_coordination_number": 3.42, "oxygen_bond_angstrom": 1.952, "share_of_its_oxygens_on_Si": 0.29, "share_of_its_oxygens_on_Hf": 0.57}}, "Si_O_Si_bridges": 43, "oxygens_on_one_Si": 10, "O_O_bonds": 0}, "structure_from_the_learned_potentials": {"cell_angstrom": [10.5, 10.5, 30.0], "elements": "O Si O Si O O O Si Si Si Si O O O O O O O Si O O O O O O O O Si Si O O O Si Si Si Si O O O O O Si O Si Si O O Si O O O Si Si Si O O Si O O O O O O O O O O Si Si O O Si O O O Hf Hf O O O O Hf Hf O O Hf O O O Hf Hf O Hf O O O O O O Hf Hf Hf O Hf Hf O O O O O O O O O Hf Hf Hf O O O O Hf Hf O O O Hf O O Hf O Hf Hf O Hf O O O O Hf O O O O O O La Te O O O Te O O O Te Te Te O O Te O O La O O O", "tags": "00011100100010000111001100100010110000110000111000011111110011111011111012211122112222122111112111222211121111111112222122222211112121212212222211111111111111111111111", "positions_angstrom": [[5.39, 8.342, 5.948], [2.246, 3.444, 6.032], [2.34, 6.485, 8.016], [2.331, 8.622, 11.883], [5.69, 10.393, 17.193], [6.183, 8.817, 13.48], [1.194, 2.421, 5.314], [0.856, 8.887, 6.531], [7.434, 3.656, 9.978], [4.861, 2.137, 6.647], [2.404, 6.354, 6.387], [0.125, 1.775, 7.64], [9.738, 9.239, 10.43], [1.341, 10.381, 6.093], [5.27, 7.155, 8.264], [6.27, 3.005, 6.659], [5.158, 4.375, 8.507], [3.574, 3.331, 10.344], [2.754, 1.981, 10.837], [7.496, 7.041, 12.171], [3.773, 2.955, 5.74], [7.704, 4.504, 8.542], [8.586, 2.647, 10.5], [2.195, 2.418, 12.306], [3.962, 6.274, 6.018], [1.108, 8.76, 8.128], [2.369, 8.0, 10.356], [6.443, 4.4, 7.511], [5.823, 9.786, 6.562], [7.312, 9.922, 5.973], [7.575, 0.11, 10.494], [1.628, 7.661, 5.792], [4.464, 5.521, 13.792], [8.04, 5.521, 12.092], [0.986, 2.712, 8.62], [5.941, 8.342, 9.119], [6.418, 5.698, 6.519], [5.719, 9.681, 8.191], [1.311, 9.915, 11.865], [1.542, 7.53, 12.923], [4.353, 1.982, 8.198], [0.433, 1.247, 6.136], [5.031, 0.62, 6.088], [8.786, 10.09, 6.526], [10.207, 9.9, 11.844], [5.581, 8.301, 10.734], [3.7, 9.003, 12.55], [1.553, 7.498, 9.03], [9.752, 8.802, 6.263], [9.444, 0.815, 5.674], [1.853, 4.984, 5.697], [1.918, 3.992, 12.703], [0.229, 5.128, 10.362], [5.99, 7.728, 12.237], [9.542, 0.85, 12.056], [3.806, 0.815, 10.915], [8.101, 1.367, 11.43], [6.188, 2.613, 9.908], [0.121, 3.906, 9.267], [8.699, 10.322, 8.141], [7.58, 8.241, 9.2], [7.012, 4.691, 11.166], [4.998, 6.52, 12.653], [0.367, 6.54, 9.588], [1.546, 1.761, 9.788], [2.088, 3.343, 7.631], [1.444, 4.81, 11.38], [8.418, 9.589, 9.545], [4.754, 3.053, 9.314], [9.448, 5.378, 11.333], [6.993, 1.698, 12.509], [5.295, 6.881, 6.662], [7.414, 4.228, 16.694], [7.761, 0.473, 24.681], [7.432, 9.223, 22.868], [4.83, 5.636, 20.597], [9.836, 9.713, 17.011], [0.63, 9.036, 18.716], [10.201, 0.478, 24.63], [4.904, 9.229, 22.672], [3.493, 0.656, 20.587], [7.409, 4.044, 18.707], [1.07, 3.973, 23.157], [2.51, 3.972, 24.683], [4.951, 7.477, 24.63], [8.906, 5.723, 24.257], [8.628, 8.902, 18.782], [7.76, 3.973, 24.686], [2.183, 2.223, 22.869], [10.185, 2.129, 20.567], [6.6, 9.232, 15.472], [0.772, 0.332, 21.014], [7.291, 0.278, 18.962], [8.961, 3.098, 19.369], [2.511, 0.472, 24.683], [0.909, 5.961, 18.964], [6.048, 5.794, 18.95], [3.792, 1.917, 18.406], [7.433, 2.224, 22.87], [3.655, 5.722, 24.258], [3.656, 9.221, 24.257], [6.32, 3.974, 23.158], [9.687, 9.013, 13.138], [10.157, 5.852, 20.535], [9.971, 9.257, 20.481], [2.183, 9.223, 22.868], [6.176, 3.973, 20.979], [8.58, 5.683, 19.243], [8.433, 8.854, 15.787], [6.087, 7.411, 21.082], [3.396, 9.224, 18.991], [6.368, 2.235, 18.948], [0.497, 4.046, 21.045], [0.848, 3.998, 13.887], [4.916, 2.28, 20.408], [1.069, 0.473, 23.158], [8.906, 2.223, 24.258], [10.201, 3.978, 24.627], [10.155, 2.23, 22.673], [8.846, 7.54, 20.937], [7.761, 7.473, 24.682], [1.07, 7.473, 23.155], [8.906, 9.223, 24.257], [2.51, 7.471, 24.681], [10.154, 9.232, 22.671], [10.154, 5.732, 22.672], [7.428, 7.402, 19.528], [8.809, 0.49, 20.357], [1.519, 3.235, 16.357], [2.11, 7.626, 19.171], [2.183, 5.722, 22.868], [4.714, 9.207, 20.55], [6.32, 7.473, 23.157], [8.422, 0.585, 17.442], [6.32, 0.472, 23.156], [5.983, 0.476, 20.942], [7.433, 5.722, 22.871], [10.202, 7.478, 24.628], [0.385, 0.76, 16.431], [3.656, 2.222, 24.259], [4.905, 2.229, 22.674], [4.95, 3.977, 24.63], [4.951, 0.474, 24.629], [4.904, 5.732, 22.673], [3.777, 0.915, 15.162], [8.244, 4.945, 13.639], [4.906, 0.471, 12.818], [0.042, 7.606, 14.114], [6.175, 9.042, 19.221], [9.316, 2.927, 15.368], [3.372, 4.549, 13.167], [2.416, 0.635, 18.951], [3.263, 6.505, 17.8], [3.748, 6.378, 15.046], [0.896, 7.569, 20.956], [5.17, 1.467, 16.242], [4.763, 6.076, 16.648], [0.608, 2.244, 15.06], [5.752, 7.652, 16.493], [3.726, 4.034, 20.139], [7.548, 3.584, 14.84], [0.604, 8.521, 15.628], [5.654, 4.763, 14.608], [2.124, 4.085, 18.291], [1.238, 2.212, 19.299], [6.417, 0.691, 14.937], [3.589, 7.272, 20.548]]}, "structure_after_r2SCAN": {"cell_angstrom": [10.5, 10.5, 30.0], "elements": "O Si O Si O O O Si Si Si Si O O O O O O O Si O O O O O O O O Si Si O O O Si Si Si Si O O O O O Si O Si Si O O Si O O O Si Si Si O O Si O O O O O O O O O O Si Si O O Si O O O Hf Hf O O O O Hf Hf O O Hf O O O Hf Hf O Hf O O O O O O Hf Hf Hf O Hf Hf O O O O O O O O O Hf Hf Hf O O O O Hf Hf O O O Hf O O Hf O Hf Hf O Hf O O O O Hf O O O O O O La Te O O O Te O O O Te Te Te O O Te O O La O O O", "tags": "00011100100010000111001100100010110000110000111000011111110011111011111012211122112222122111112111222211121111111112222122222211112121212212222211111111111111111111111", "positions_angstrom": [[5.39, 8.342, 5.948], [2.246, 3.444, 6.032], [2.34, 6.485, 8.016], [2.36, 8.535, 11.832], [5.424, 10.214, 16.819], [6.197, 8.551, 13.426], [1.194, 2.421, 5.314], [0.856, 8.887, 6.531], [7.458, 3.574, 9.903], [4.861, 2.137, 6.647], [2.404, 6.354, 6.387], [0.125, 1.775, 7.64], [9.803, 9.231, 10.341], [1.341, 10.381, 6.093], [5.27, 7.155, 8.264], [6.27, 3.005, 6.659], [5.158, 4.375, 8.507], [3.638, 3.287, 10.388], [2.773, 1.945, 10.827], [7.446, 6.884, 12.051], [3.773, 2.955, 5.74], [7.704, 4.504, 8.542], [8.664, 2.588, 10.312], [2.169, 2.384, 12.262], [3.962, 6.274, 6.018], [1.108, 8.76, 8.128], [2.45, 7.965, 10.292], [6.443, 4.4, 7.511], [5.823, 9.786, 6.562], [7.312, 9.922, 5.973], [7.638, 0.086, 10.567], [1.628, 7.661, 5.792], [4.346, 5.534, 13.655], [8.027, 5.386, 12.021], [0.986, 2.712, 8.62], [5.941, 8.342, 9.119], [6.418, 5.698, 6.519], [5.719, 9.681, 8.191], [1.427, 9.89, 11.764], [1.446, 7.449, 12.723], [4.353, 1.982, 8.198], [0.433, 1.247, 6.136], [5.031, 0.62, 6.088], [8.786, 10.09, 6.526], [10.337, 9.908, 11.718], [5.591, 8.332, 10.729], [3.731, 8.865, 12.521], [1.553, 7.498, 9.03], [9.752, 8.802, 6.263], [9.444, 0.815, 5.674], [1.853, 4.984, 5.697], [1.804, 3.929, 12.648], [0.229, 5.133, 10.327], [5.951, 7.557, 12.156], [9.754, 0.899, 11.901], [3.79, 0.747, 10.856], [8.293, 1.394, 11.361], [6.216, 2.527, 9.836], [0.121, 3.906, 9.267], [8.699, 10.322, 8.141], [7.579, 8.241, 9.21], [7.008, 4.525, 11.136], [4.867, 6.391, 12.4], [0.353, 6.563, 9.592], [1.572, 1.764, 9.768], [2.088, 3.343, 7.631], [1.44, 4.802, 11.336], [8.441, 9.574, 9.535], [4.776, 3.039, 9.308], [9.435, 5.322, 11.275], [7.289, 1.842, 12.496], [5.295, 6.881, 6.662], [7.384, 4.011, 16.35], [7.729, 0.141, 24.073], [7.401, 8.891, 22.259], [4.705, 5.404, 19.939], [9.912, 9.242, 16.549], [0.778, 8.838, 18.227], [10.17, 0.146, 24.022], [4.872, 8.898, 22.063], [3.493, 0.28, 19.77], [7.417, 3.694, 18.328], [1.038, 3.641, 22.548], [2.478, 3.64, 24.074], [4.919, 7.146, 24.021], [8.874, 5.391, 23.648], [8.777, 8.454, 18.217], [7.729, 3.641, 24.077], [2.151, 1.891, 22.26], [10.258, 1.744, 19.946], [6.823, 8.999, 15.346], [0.727, -0.009, 20.508], [7.226, -0.002, 18.424], [9.012, 2.674, 18.737], [2.479, 0.14, 24.074], [0.87, 5.735, 18.342], [6.113, 5.462, 18.452], [3.812, 1.848, 17.826], [7.401, 1.892, 22.261], [3.623, 5.39, 23.649], [3.624, 8.89, 23.648], [6.288, 3.643, 22.549], [9.743, 9.082, 13.006], [10.172, 5.547, 19.948], [10.002, 8.92, 19.918], [2.151, 8.891, 22.26], [6.173, 3.659, 20.341], [8.607, 5.315, 18.757], [8.641, 8.221, 15.23], [6.058, 7.082, 20.468], [3.484, 8.786, 18.317], [6.375, 1.887, 18.41], [0.55, 3.7, 20.35], [0.61, 3.807, 13.711], [4.864, 1.995, 19.827], [1.038, 0.141, 22.549], [8.875, 1.892, 23.65], [10.17, 3.646, 24.018], [10.124, 1.898, 22.064], [8.838, 7.209, 20.4], [7.729, 7.141, 24.074], [1.039, 7.141, 22.546], [8.874, 8.891, 23.649], [2.478, 7.14, 24.072], [10.123, 8.9, 22.062], [10.122, 5.4, 22.063], [7.461, 7.062, 18.955], [8.839, 0.153, 19.654], [1.514, 2.799, 15.98], [2.177, 7.301, 18.695], [2.151, 5.39, 22.26], [4.706, 8.904, 19.946], [6.288, 7.141, 22.548], [8.038, -0.243, 16.635], [6.288, 0.141, 22.548], [5.951, 0.179, 20.368], [7.401, 5.39, 22.262], [10.17, 7.146, 24.019], [0.15, 0.468, 16.059], [3.624, 1.89, 23.65], [4.873, 1.897, 22.066], [4.919, 3.645, 24.021], [4.92, 0.143, 24.02], [4.872, 5.4, 22.064], [3.812, 0.863, 14.61], [8.241, 4.801, 13.552], [5.202, 0.151, 12.424], [-0.13, 7.485, 13.838], [6.271, 8.762, 18.708], [9.202, 2.584, 15.111], [3.153, 4.574, 13.261], [2.605, 0.309, 18.022], [3.578, 5.904, 17.867], [3.857, 6.433, 14.986], [0.886, 7.248, 20.385], [5.184, 1.273, 15.746], [5.049, 5.715, 16.351], [0.489, 1.947, 14.688], [6.115, 7.272, 16.364], [3.661, 3.702, 19.756], [7.52, 3.308, 14.517], [0.73, 8.164, 15.357], [5.596, 4.767, 14.372], [2.038, 3.757, 17.903], [1.298, 1.619, 18.661], [6.449, 0.376, 14.58], [3.524, 7.09, 20.214]]}, "run_times": ["melt and quench of 2 cells with the learned potential PET-MAD, 64 runs (167 atoms): 2,096 to 5,328 s each on 4 vCPUs (AMD EPYC, Intel Xeon).", "r²SCAN relaxation, 128 runs (167 atoms): 142 to 1,165 s each on 16 vCPUs (AMD EPYC, Intel Xeon).", "HSE06 single point, 4 runs (167 atoms): 651 to 1,505 s each on 16 vCPUs (AMD EPYC, Intel Xeon)."]}